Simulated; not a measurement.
{"formula": "Ca9CdO10", "space_group": "C2/m", "property": "point defect", "of": {"defect": "interstitial H"}, "method": {"name": "DD-RSH-CAM supercell at one k-point, with the atoms held where r²SCAN left them after a search in PBEsol, and corrected for its size", "program": "VASP 6.6.1, with our DFT code for the band gap and the permittivities, and pydefect 0.10.1 for the correction", "known_error": "Hydrogen's levels were 0.13 eV from measured ones on average in eight semiconductors, though in wide gaps it came out deep where a shallow state is also seen."}, "notes": ["Charges from +1 to −1 were calculated, in a supercell of 60 atoms whose images lie 9.6 Å apart. There, at one mean-value k-point, away from Γ, VASP relaxed eleven defect structures with PBEsol, and then, with r²SCAN, the best at each charge that the defect held. A relaxation stops, often at its first step in the second functional, once it is predicted to gain under 4 meV more in the first or 8 meV in the second, and that gain is counted. One that runs out of steps may have up to 50 meV left. The size correction (after Kumagai and Oba) uses a static permittivity of 14.3.", "Only its likeliest places were calculated, so a lower one may have been missed. Only the nearest neighbours are listed, so longer bonds may be left out.", "In our tests on nine oxides of Zn, Cd or main-group metals, DD-RSH-CAM's gap was always wider than the measured one, by 0.7 eV on average. So this gap may be too wide, and levels may lie nearer one edge or both than is given.", "The remaining notes are on the crystal's structure and ground state.", "The gap in r²SCAN is typically 20 to 30% too narrow, by our tests."], "structure": {"cell": {"a": 5.859, "b": 16.909, "c": 5.859, "beta": 109.48}, "sites": [["Ca", "2a", 0, 0, 0], ["Ca", "4g", 0, 0.2006, 0], ["Ca", "4g", 0, 0.4008, 0], ["Ca", "4h", 0, 0.0994, 0.5], ["Ca", "4h", 0, 0.301, 0.5], ["Cd", "2d", 0, 0.5, 0.5], ["O", "4i", 0.2477, 0, 0.7522], ["O", "8j", 0.2481, 0.1006, 0.248], ["O", "8j", 0.2501, 0.1998, 0.75]], "relaxed_in": "r²SCAN", "starting_structure": "a guess, made by putting other elements into another crystal's structure, and relaxing or resizing it with learned potentials"}, "values": {"host_band_gap_eV": 6.5, "stable_charges": [1, -1], "transition_levels": [{"charges": "+1/-1", "above_valence_band_eV": 4.81, "below_conduction_band_eV": 1.69}]}, "ground_state": {"method": "r²SCAN", "program": "our DFT code", "energy_above_hull_meV_per_atom": 0, "magnetic_order": "none"}, "notes_on_the_results": {"notes": ["VASP then ran DD-RSH-CAM on three of the defect's structures and on the perfect cell, with the atoms held. Those are the states that were stable in r²SCAN or might become so, and the hybrid hasn't tested any other charge. The valence-band top is the perfect cell's highest level, moved by r²SCAN's step from its k-point to the true top, and the gap of 6.5 eV is DD-RSH-CAM's by our DFT code. DD-RSH-CAM's share of exact exchange falls from 100% at short range to 27% at long range, which is the inverse of the crystal's electronic permittivity, and is half way between at 0.3 Å.", "As the Fermi level rises through the gap, the defect's charge goes from +1 to −1. (+1/−1) lies 4.81 eV above the valence-band top and 1.69 eV below the conduction-band bottom. It takes more than one electron at once (negative U), and there the charge 0 lies 0.19 eV higher.", "Counting from the valence-band top, the study from r²SCAN's energies, in HSE06's gap of 5.1 eV, has (+1/−1) at 3.66 eV. That puts (+1/−1) 1.43 eV below HSE06's conduction-band bottom.", "At a charge of +1, it has 1 O at 0.96 Å. At a charge of −1, it has 1 Cd at 1.78 Å and 3 Ca at 2.12 Å."]}, "run_times": {"this_property": ["Our DFT code, r²SCAN DFPT permittivity and Born charges with their ground state (20 atoms, 40 k-points, further k-points of its own for the field's response): 59 s on 16 vCPUs (Intel Xeon).", "Our DFT code, RPA@r²SCAN dielectric matrix at one q-point with its ground state (20 atoms, 3 k-points, 1,141 empty bands, 150 eV screening cutoff): 20 s on 16 vCPUs (AMD EPYC).", "Our DFT code, DD-RSH-CAM single point (20 atoms, 24 k-points): 95 s on 16 vCPUs (Intel Xeon).", "Our DFT code, DD-RSH-CAM's screened stand-in single point with band energies (20 atoms, 24 k-points, bands at 4 k-points): 2.8 min on 16 vCPUs (Intel Xeon).", "Our DFT code, r²SCAN single point (20 atoms, 40 k-points): 22 s on 4 vCPUs (Intel Xeon).", "Our DFT code, HSE06 single point with band energies (20 atoms, 24 k-points, bands at 4 k-points): 3.2 min on 16 vCPUs (Intel Xeon).", "Our DFT code, r²SCAN single point with band energies (20 atoms, 75 k-points, bands at 4 k-points): 43 s on 4 vCPUs (Intel Xeon).", "Our DFT code, r²SCAN DFPT Γ-point phonons, permittivity and Born charges with their ground state (20 atoms, 40 k-points, further k-points of its own for the field's response): 29 s on 16 vCPUs (AMD EPYC).", "pydefect, finite-size charge corrections, 13 runs: 3 to 4 s each on 4 vCPUs (AMD EPYC), summing to 41 s.", "Its runs, timed or not, include those on the perfect crystal, and the semilocal search for the defect's structures."]}}